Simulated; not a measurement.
{"formula": "Pt2InSn", "space_group": "Pmmn", "property": "optical response and colour of a metal", "method": {"name": "r²SCAN", "program": "dft", "known_error": "In our tests on 21 metals, its reflectance near 633 nm missed the measured one by 4 percentage points in the median, but by 19 to 28 in copper, TiN and AuAl₂, and in an earlier test by 38 in VN."}, "notes": ["The spectrum is that of independent particles, without local fields or spin–orbit coupling. The free electrons' damping isn't calculated, but taken as 0.1 eV. The transitions between bands are smeared by 0.1 eV, and their lifetimes, which would smooth peaks and dips, are left out.", "The lowest plasmon is taken as the first energy at which ε₁ rises through zero with an ε₂ under 2, or under 5 if that zero is sharp. The strongest peak of energy loss can lie far higher. Over 8 eV ε₁ often grazes zero, so the plasmon can be many eV wide, and another zero could have counted. Its energy hasn't been tested against measurement."], "structure": {"origin_choice": 2, "cell": {"a": 4.109, "b": 5.518, "c": 7.162}, "sites": [["Pt", "4e", 0.25, 0.5015, 0.2427], ["In", "2a", 0.25, 0.25, 0.5781], ["Sn", "2b", 0.25, 0.75, 0.9132]], "relaxed_in": "r²SCAN", "starting_structure": "a calculated one from the Alexandria database"}, "values": {"unscreened_plasma_energy_of_free_electrons_eV": 7.12, "least_unscreened_plasma_energy_over_polarisations_eV": 5.64, "polarisation_of_plasmon_and_onset": "along a", "lowest_plasmon_eV": 13.16, "interband_onset_eV": null, "reflectance_percent": {"450 nm": 48, "550 nm": 58, "633 nm": 63, "650 nm": 62}, "permittivity_at_633_nm": {"ε1": -9.7, "ε2": 10}, "dip_in_reflectance": {"wavelength_nm": 480, "reflectance_percent": 43}, "interband_ε2": {"0.5 eV": 21, "0.75 eV": 9.1, "1 eV": 9.3, "1.25 eV": 15, "1.5 eV": 18, "2 eV": 9.3, "3 eV": 9.9, "5 eV": 8.5}, "plasmonic_quality_−ε1/ε2_at_633_nm": 0.93, "colour_CIELAB": {"L*": 80, "a*": 5, "b*": 10, "C*": 11}, "sunlight_absorbed_by_an_opaque_piece_percent": 34, "daylight_through_a_10_nm_film_percent": 38, "width_of_hyperbolic_range_eV": 0.0, "absorption_of_a_small_sphere_in_water_um2_per_um3": {"400 to 700 nm": 18, "700 to 1350 nm": 7.3}, "mean_interband_ε2_from_800_to_2500_nm": 13}, "ground_state": {"method": "r²SCAN", "program": "dft", "energy_above_hull_meV_per_atom": 0, "magnetic_order": "none"}, "notes_on_the_results": {"notes": ["A reflectance is a flat surface's at normal incidence, and the colour is that of its mirror reflection in daylight. They and ε are means over polarisations. The film is free-standing, and the sunlight is AM1.5G. The sphere is far smaller than the wavelength, and a value for a range is a mean over photon energy. The dip is the lowest clear local minimum from 390 to 750 nm, and its place is only rough.", "The crystal is so anisotropic that the film is calculated from the whole tensor of ε, and not from its mean. The film's value is the daylight that passes through flat grains which are much wider than the wavelength, averaged over all their orientations, for unpolarised light that falls face on. A single crystal 10 nm thick would pass 34 to 41%, depending on its orientation. A film whose grains are far smaller than its thickness would pass 39%, by Bruggeman's effective medium. We haven't tested either model of the grains against a measured film, and grains of a size between them can give a value outside both.", "The free electrons' plasma energy is 7.12 eV (8.0 along a, 5.6 along b and 7.5 along c). The plasmon is given for light polarised along a, where the crystal conducts best. That polarisation's ε₁ first rises through zero at 9.38 eV, but with an ε₂ of 2.9 that is too damped to count as a plasmon. With such a loss a zero counts only if its width is under a fifth of its energy, and this one's width is more than that energy. The lowest zero that is sharp, or has little loss, is the plasmon at 13.16 eV. By axis, the lowest plasmons are: none under 8 eV along a, 1.63 eV along b and none under 8 eV along c.", "Up to 8 eV, the mean ε₂ of the transitions between bands has local peaks of 18 at 1.4 eV and 11 at 2.8 eV. For light polarised along a, the ε₂ of the transitions between bands is already over 1 at 0.3 eV, the lowest energy that is looked at, so no onset is given. A clear window, in which it stays under 1 just above the plasmon, is looked for only where the plasmon lies under 5 eV.", "At 633 nm, by axis, ε is −17 + 12i along a, 5.5 + 7.6i along b and −18 + 12i along c. Depending on the polarisation, it reflects 78% along a, 31% along b and 79% along c, a contrast of 47 points by the unrounded values.", "Between 0.5 and 5 eV, a small sphere of it in water absorbs with its most prominent peak at 1.52 eV, where its cross-section for each volume is 16 μm² per μm³ and ε is −3.4 + 4.1i for the polarisation that absorbs most. By 5 eV that cross-section has risen further, to 67. The sphere's plasmon needs ε₁ near −3.5 and a small ε₂.", "From 1.64 eV to 4.77 eV, ε₁ is negative for one polarisation and positive for another. But to count as hyperbolic it has to be larger in size than ε₂ in both, and no such range is 0.05 eV wide. Within that stretch it comes nearest at 1.88 eV, where ε is −19 + 14i along a, 5.0 + 6.5i along b and −20 + 14i along c.", "The remaining notes are on the crystal's structure and ground state.", "The crystal's relaxation began in space group P2_1/m with 8 atoms in the primitive cell, and ended within 0.03 Å of the higher symmetry of space group Pmmn."]}, "run_times": {"this_property": ["r²SCAN single point with independent-particle optics (8 atoms, 336 k-points, 67 empty bands, k·p interpolation between the k-points): 43 min on 16 vCPUs (AMD EPYC)."]}}